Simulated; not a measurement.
{"formula": "Cs2RbHgF6", "space_group": "Fm-3m", "property": "magnetocrystalline anisotropy and orbital moments", "method": {"name": "r²SCAN with spin–orbit coupling, by second variation with a local stand-in for r²SCAN's exchange–correlation kernel in the spins' response", "program": "dft", "known_error": "On 20 ferromagnetic metals in our tests, given their measured structures and orders, it had the measured easy direction for 15 and the anisotropy constant within a factor of two for 10, but another order can reverse its sign."}, "notes": ["These values belong to the calculated collinear order, which may well not be the real one, and another order would have others.", "The finest k-mesh has 216 points, with 125 empty bands and a smearing of 0.1 eV.", "By its cubic symmetry the crystal has no anisotropy of second order.", "The remaining notes are on the crystal's structure and ground state.", "Without a U, r²SCAN can turn an insulating oxide or halide with moments into a metal.", "r²SCAN can give a metal moments that are too large, or that the real one lacks, and can choose the wrong order."], "caution": "The crystal's structure or ground state is in some doubt; see the notes after the results.", "structure": {"cell": {"a": 9.563}, "sites": [["Cs", "8c", 0.25, 0.25, 0.25], ["Rb", "4a", 0, 0, 0], ["Hg", "4b", 0.5, 0.5, 0.5], ["F", "24e", 0.2727, 0, 0]], "relaxed_in": "r²SCAN", "starting_structure": "a calculated one from the Alexandria database"}, "values": {"anisotropy_constant_MJ_per_m3": null}, "ground_state": {"method": "r²SCAN", "program": "dft", "energy_above_hull_meV_per_atom": 14, "magnetic_order": "ferromagnetic", "kind_of_order_is_decided_in_this_method": false}, "notes_on_the_results": {"notes": ["None of the figures below is given as a value, since it is an oxide or a halide that comes out as a metal, which is often false and then spoils the anisotropy.", "Spin–orbit coupling is added to the collinear state by second variation. In r²SCAN the spin moments within atomic spheres are Hg 0.30, F 0.12 μB. The net spin moment gives μ₀M = 0.05 T.", "Orbital moments within atomic spheres, in second variation, with the spins along a, and positive where parallel to the atom's spin: Hg 0.127; F −0.007 μB.", "The remaining notes are on the crystal's structure and ground state.", "Another structure of this formula, one from Alexandria in space group I4/mmm, lies 6 meV per atom below the crystal.", "The magnetic order is undecided, since the lowest states are too close to rank with confidence.", "The Hg ions lie on a symmetry axis and, by a rough count from the net moment, may have their d level partly filled. Uniform strains that split it led to no clearly lower state, but no run started from a Jahn–Teller distortion that alternates from ion to ion. So r²SCAN could have missed a gap that needs such a distortion, or an order of the orbitals or charges."]}, "run_times": {"this_property": ["r²SCAN single point with force-theorem magnetic anisotropy (10 atoms, 6×6×6 k-mesh, spin-polarised): 79 s on 4 vCPUs (Intel Xeon)."]}}